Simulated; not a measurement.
{"formula": "Zr8ON2", "space_group": "C2/m", "property": "vacancy", "of": {"defect": "Zr vacancy", "site": ["Zr", "4i", 0.1741, 0, 0.7341], "charge": 0}, "method": {"name": "r²SCAN supercell, relaxed in a fixed cell", "program": "dft", "known_error": "In 25 pure metals the vacancy's energy was 0.3 eV from the measured one on average and up to 1.1 eV off; no alloy or metallic compound was checked, and of magnetic compounds only two oxides, whose O vacancies were 0.3 and 0.9 eV too high."}, "notes": ["It is in a supercell of 66 atoms that repeats every 9.8 Å.", "In the compound the chemical potential of Zr is at most its element's, and wherever it is lower, the vacancy costs less by as much.", "An element's sites are numbered in the order in which the structure lists them."], "structure": {"cell": {"a": 10.286, "b": 7.688, "c": 4.88, "beta": 91.27}, "sites": [["Zr", "4i", 0.1741, 0, 0.7341], ["Zr", "4i", 0.3904, 0, 0.2469], ["Zr", "8j", 0.1058, 0.2143, 0.2387], ["O", "2a", 0, 0, 0], ["N", "4i", 0.3858, 0, 0.7399]], "relaxed_in": "r²SCAN", "starting_structure": "a calculated one from the Alexandria database"}, "values": {"formation_energy_with_its_atom_put_in_its_element_eV": 2.77, "the_same_with_no_atom_moved_eV": 3.24, "element_as": "ω-Zr (space group P6/mmm, lower in r²SCAN than its usual form)", "change_of_net_moment_muB": 0.0}, "ground_state": {"method": "r²SCAN", "program": "dft", "energy_above_hull_meV_per_atom": 10, "magnetic_order": "none"}, "notes_on_the_results": {"notes": ["Of the sites that DFT relaxed, the cheapest is Zr1.", "Relaxing moves the nearest atoms: 1 N by 0.05 Å outwards; 1 O by 0.02 Å outwards.", "A learned potential (PET-OMat) gave DFT its first guesses, and found no other low minimum by pushing the atoms around this vacancy. Also relaxed: Zr3, 0.33 eV higher (its largest move is Zr's 0.43 Å). That comparison is only on the relaxation's coarser k-points. A further site was relaxed only with that potential, which puts Zr2 higher, though it can misrank them."]}, "run_times": {"this_property": ["The learned potential PET-OMat, relaxations of a supercell with a vacancy (65 atoms, 3 defect positions): 34 s on 16 vCPUs (AMD EPYC).", "r²SCAN relaxation in a fixed cell, 3 runs (16 k-points): from 54 s (66 atoms, 4 steps) to 2.1 min (65 atoms, 6 steps) on 16 vCPUs (AMD EPYC), summing to 4.1 min.", "r²SCAN relaxation in a fixed cell (65 atoms, 16 k-points, 8 steps): 6 s on one H100 GPU.", "r²SCAN single point, 5 runs: from 7 s (11 atoms, 96 k-points) to 12 min (65 atoms, 16 k-points, spin-polarised) on 4 vCPUs, summing to 27 min.", "r²SCAN single point, 6 runs (65 atoms): from 47 s (16 k-points) to 3.6 min (16 k-points, spin-polarised) on 16 vCPUs, summing to 13 min.", "Together these used 6.4 vCPU-hours and 6 s of an H100.", "Its runs, timed or not, include those on the perfect crystal, but not any shared ones behind its element's energy."]}}